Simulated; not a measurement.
{"step": "Al(CH3)Br2* → AlBr2* + CH3*", "face": "Al₃Ta(110)", "about": "Part of a network of reactions for the thermal atomic layer deposition of Al3Ta on itself. The slab was cut from the crystal at rev-vdW-DF2's lattice (a = 3.846, c = 8.550 Å), and is 8.1 Å thick, with its lowest 57% of atoms held and Al outermost. In rev-vdW-DF2 it had the lowest surface energy of 23 endings of 9 low-index faces that aren't polar, each in its smallest cell, at chemical potentials midway between those of the film's equilibria with its two neighbouring solids. In rev-vdW-DF2's tests of this slab with Cl, CO and an adatom, a finer k-mesh than the energies' moved an energy of adsorption by up to 0.01 eV (0.7%), a wider cell (where the site was the same) by 0.01 eV (0.6%), and more held layers by 0.04 eV (2.3%), where the percentages are of those energies' mean size.", "method": "Plane-wave PAW DFT in our DFT code. rev-vdW-DF2 made the structures and vibrations, from starts that learned potentials proposed, and r²SCAN+rVV10, optB88-vdW and RPBE are single points on those structures. optB88-vdW is close kin to rev-vdW-DF2, so their agreement shows little, and RPBE has no dispersion, so it binds large fragments too weakly. A star marks what is adsorbed. Each fragment is alone in its cell on a clean face, where a film that grows is crowded and rough. Energies are electronic, with no zero-point energy unless they say so. The slab is Al66Ta18, with its lowest 48 atoms held, in a cell of 1.40 nm² by 25 Å, with a dipole correction. Its k-mesh is 2×2 shifted for structures and 3×3 for energies, which are extrapolated from a Gaussian smearing of 0.2 eV. Each energy had a search for lower electronic states. rev-vdW-DF2's also tested for a magnet, and the other methods have spin only where it found one. Wavenumbers are with the slab held still, so by the reduced mass the stretch of a bond to one of its atoms is too low, by up to about half where that atom is much the lighter. Reactants and products are each at their lowest found, and apart, from runs that aren't among those timed here. Free molecules and solids were relaxed in rev-vdW-DF2 too, in cells and meshes of their own, and each method has one cutoff for them and the slab. Atoms count as bonded within 1.22 times the sum of their covalent radii plus 0.1 Å, and hollows of different stacking aren't told apart.", "search": "The learned potential PET-MAD began 18 scans and 40 guesses with the bonds half made, and refined the lowest, which it also tried at 24 other places. DFT tried 1 of the lowest paths, and a lower one may exist. Moves between sites and conformers are taken to be faster than the step. One calculator jumped between all these structures, which is the likely cause of any warning on its trajectory's energy.", "known_errors": ["Against 15 barriers of small molecules on Ru, Rh, Ir and NiAl, derived from measurements (three are those of functionals that match molecular beams, one of them RPBE), the mean absolute error was 0.41 eV (46% of the mean size) in rev-vdW-DF2, 0.50 (55%) in r²SCAN+rVV10, 0.35 (39%) in optB88-vdW and 0.16 (18%) in RPBE. On average rev-vdW-DF2 put the 7 from the gas 0.56 eV (77%) too low, the 5 splittings on the surface 0.29 eV (31%) too low and the 3 recombinations 0.28 eV (22%) too high. In rev-vdW-DF2, 29 differences between them of over 0.2 eV (0.87 on average) were 58% off, and 86% had the right sign. So rev-vdW-DF2 missed our pass mark (0.2 eV and 25%, with differences under 50% off and 85% right in sign). RPBE met it. Trends between faces are barely tested. No measured case had a halogen, a precursor or a large ligand, or was on Mo or a silicide.", "In all 26 whole reactions that were checked against tabulated enthalpies (of metal halides, carbonyls and RuO₄), all four methods put the way from the gaseous precursor to the film too far uphill, by a mean 1.6 to 1.9 eV a molecule (47% to 57% of the mean size). Their spread doesn't show this error, and how it's shared among the steps is unknown.", "A random 162 steps were searched again on PET-MAD alone, about three times as hard and from another seed. In rev-vdW-DF2 its top was over 0.1 eV lower (about 14% of a typical barrier) in 24, and that much higher in 11. Only 10 of the lower ones were converged saddles that lead to the products, and those were at most 0.5 eV lower.", "As a test of the program alone, VASP made r²SCAN+rVV10 single points on the same structures for 1099 steps of smaller fragments without spin. Its barriers differed from our DFT code's by a mean 0.004 eV (0.6% of their mean size), and by at most 0.03."], "outcome": "On the lowest proposed path DFT found no saddle, and its products relaxed straight back to the reactants. The path may rise further, so the barrier is a lower bound for it. The top is no stationary point: DFT relaxed it with its reacting coordinates held where PET-MAD's path was highest, and with springs on any other bond within the adsorbate that was about to part.", "top_above_the_reactants_eV": {"r²SCAN+rVV10": 0.48, "RPBE": 0.44}, "top_above_the_free_molecule_eV": {"r²SCAN+rVV10": -1.73, "optB88-vdW": -1.64, "RPBE": -0.75, "signs": "agree"}, "reaction_energy_eV": {"rev-vdW-DF2": 0.57, "r²SCAN+rVV10": 0.66, "optB88-vdW": 0.57, "RPBE": 0.46, "range": "0.20 eV, 35% of their mean size (0.09 eV without RPBE)", "signs": "agree"}, "rates": {"about": "By transition-state theory, at kT/h over the highest in free energy of the top and the two sides, with no tunnelling, diffusion or count of equivalent paths. Where two fragments meet, a constant is per site, and is to be multiplied by both coverages. The adsorbate's atoms vibrate harmonically on a rigid slab, with imaginary modes and those under 50 cm⁻¹ raised to that, which understates the entropy of what is loosely bound.", "°C": [200, 300, 400], "forward": {"rev-vdW-DF2_zero_point_change_to_the_top_eV": -0.01, "rev-vdW-DF2_prefactor_over_the_top_at_300_°C_per_s": "1.6e+12", "log10_rate_constant_per_s": {"rev-vdW-DF2": [7.7, 8.5, 9.0], "r²SCAN+rVV10": [6.7, 8.0, 8.7], "optB88-vdW": [7.6, 8.5, 9.0], "RPBE": [7.6, 8.4, 9.0], "range": [1.0, 0.5, 0.3], "range_without_RPBE": [1.0, 0.5, 0.3]}}, "backward": {"rev-vdW-DF2_zero_point_change_to_the_top_eV": 0.01, "rev-vdW-DF2_prefactor_over_the_top_at_300_°C_per_s": "4.1e+11", "log10_rate_constant_per_s": {"rev-vdW-DF2": [13.0, 12.8, 12.6], "r²SCAN+rVV10": [13.0, 13.1, 12.9], "optB88-vdW": [13.0, 12.8, 12.6], "RPBE": [11.8, 11.7, 11.7], "range": [1.2, 1.4, 1.2], "range_without_RPBE": [0.0, 0.3, 0.3]}}, "from_the_gas": {"about": "Of an ideal gas that is trapped at every collision, and then either leaves or takes this step, on 15 sites a nm².", "collisions_per_site_and_s_at_10_Pa": [5700.0, 5200.0, 4800.0], "log10_chance_per_collision": {"rev-vdW-DF2": [0.0, 0.0, 0.0], "r²SCAN+rVV10": [0.0, 0.0, 0.0], "optB88-vdW": [0.0, 0.0, 0.0], "RPBE": [0.0, 0.0, -0.2], "range": [0.0, 0.0, 0.2], "range_without_RPBE": [0.0, 0.0, 0.0]}}}, "in_rev-vdW-DF2": {"apart": {"Al(CH3)Br2*": "Al to 4 Al and 1 Ta; Br to 1 Al (×2)", "AlBr2*": "Al to 4 Al and 1 Ta; Br to 1 Al (×2)", "CH3*": "C to 1 Al"}, "along_the_path": {"before": {"parting_Al1–C4_Å": 1.98, "bonded": "Al to 4 Al and 1 Ta; Br to 1 Al (×2)"}, "top": {"eV_against_the_top_on_the_structures_mesh": 0.0, "parting_Al1–C4_Å": 3.16, "bonded": "Al to 4 Al and 1 Ta; Br to 1 Al; C to 1 Al"}}, "at_the_top": {"bonds_to_the_slab_Å": {"Al1–Ta(s)": [2.62], "Al1–Al(s)": [2.87, 2.89, 2.97, 2.99], "Br2–Al(s)": [2.73], "C4–Al(s)": [2.03]}, "own_bonds_Å": {"Al1–Br2": 2.42, "Al1–Br3": 2.35, "C4–H5": 1.1, "C4–H6": 1.1, "C4–H7": 1.1}, "bader_charge_e": -1.12, "bader_charges_e": {"Al1": 1.16, "Br2": -0.79, "Br3": -0.76, "C4": -0.7, "H5": -0.01, "H6": -0.01, "H7": 0.0}, "work_function_eV": {"clean": 4.01, "with_it": 4.37}, "d_band_centre_of_the_bonded_atoms_when_clean_eV": 0.47, "largest_move_of_a_slab_atom_Å": 0.35, "wavenumbers_cm-1": "25 36 45 71 85 89 111 126 137 173 332 376 437 615 635 1169 1379 1397 2914 2988 2995", "structure_Å": "Al1 0.00 0.00 1.39; Br2 -1.33 1.53 2.71; Br3 1.55 -0.99 2.85; C4 -1.62 -2.54 2.34; H5 -2.59 -3.03 2.54; H6 -1.57 -1.66 3.01; H7 -0.82 -3.23 2.64; Ta(s) -0.15 -0.04 -1.23; Al(s) -1.58 2.14 0.06; Al(s) 1.24 -2.19 -0.04; Al(s) 1.23 2.15 -0.06; Al(s) -1.59 -2.29 0.32"}}, "notes": ["No barrier was sought between the gas and its adsorbed state.", "In rev-vdW-DF2, r²SCAN+rVV10, optB88-vdW the top lies below the reactants or the products, so the barrier is only the rise to the higher of those."], "run_times": ["a search for a fragment's poses with the learned potential PET-MAD (91 atoms): 371 s on 16 vCPUs (AMD EPYC).", "a search for a step's saddles with the learned potential PET-MAD (91 atoms): 1,193 s on 16 vCPUs (AMD EPYC).", "rev-vdW-DF2 search for a saddle and its ends in our DFT code, with the learned potential PET-MAD choosing the steps (91 atoms): 629 s on 16 vCPUs (AMD EPYC).", "rev-vdW-DF2 relaxation of a slab in our DFT code (84 atoms): 35 s on 16 vCPUs (AMD EPYC).", "rev-vdW-DF2 single point on a slab in our DFT code, with a search for lower electronic states, 3 runs (84 to 91 atoms): 18 to 576 s each on 16 vCPUs (AMD EPYC, Intel Xeon).", "r²SCAN+rVV10 single point on a slab in our DFT code, with a search for lower electronic states, 2 runs (84 to 91 atoms): 126 to 150 s each on 16 vCPUs (AMD EPYC).", "optB88-vdW single point on a slab in our DFT code, with a search for lower electronic states, 2 runs (84 to 91 atoms): 29 to 88 s each on 16 vCPUs (AMD EPYC, Intel Xeon).", "RPBE single point on a slab in our DFT code, with a search for lower electronic states, 2 runs (84 to 91 atoms): 28 to 85 s each on 16 vCPUs (AMD EPYC).", "rev-vdW-DF2 force constants of an adsorbate by finite differences in our DFT code, 2 runs (91 atoms): 239 to 292 s each on 16 vCPUs (AMD EPYC)."]}